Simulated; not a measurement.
{"series": "Dopants on 2.08% of the C sites of 4H-SiC (1.0×10²¹ cm⁻³)", "what_changes": "the dopant", "about": "These values are gathered from the members' own records, and the series may have further members that aren't given here. A pair of members is compared in the methods that have both. The methods disagree on it if two put it in opposite orders, each by more than any stated margin, and it's otherwise too close to tell if one is within that margin. Signs are counted likewise. A percentage is null where the mean size is within the margin. Agreement between methods doesn't show that they're right.", "quantities": [{"quantity": "free electrons for each dopant, with holes negative", "methods_and_checks": ["Plane-wave PAW calculations in VASP 6.6.1 (our patched build) of ordered supercells with the undoped lattice, on r²SCAN's structures (with rVV10 in a layered host), with no spin–orbit coupling. Our own script unfolds their bands onto the host's."], "members": [{"member": "B", "note": "It takes the site C 2a, beside 4 Si (quasi-cubic). Another site or form lies close, and the other methods might prefer it. In HSE06 it has a moment. In HSE06 its carriers are neither clearly free nor clearly bound. In HSE06 a band edge isn't well defined. In r²SCAN, TASK and LAK it mixes so much with the band that its mass is rough.", "r²SCAN": -1.0, "TASK": -1.0, "LAK": -1.0}, {"member": "N", "note": "It takes the site C 2a, beside 4 Si (quasi-cubic). Another site or form lies close, and the other methods might prefer it.", "HSE06": 1.0, "r²SCAN": 1.0, "TASK": 1.0, "LAK": 1.0}, {"member": "Al", "note": "It takes the site C 2b, beside 4 Si (hexagonal). Another site or form lies close, and the other methods might prefer it. In HSE06, r²SCAN, TASK and LAK it has a moment. In HSE06, r²SCAN, TASK and LAK a band edge isn't well defined.", "HSE06": 0.0, "r²SCAN": 0.0, "TASK": 0.0, "LAK": 0.0}, {"member": "P", "note": "It takes the site C 2b, beside 4 Si (hexagonal). Another site or form lies close, and the other methods might prefer it.", "HSE06": 1.0, "r²SCAN": 1.0, "TASK": 1.0, "LAK": 1.0}, {"member": "Ga", "note": "It takes the site C 2b, beside 4 Si (hexagonal). Another site or form lies close, and the other methods might prefer it. In HSE06, r²SCAN, TASK and LAK it has a moment. In HSE06, r²SCAN, TASK and LAK a band edge isn't well defined.", "HSE06": 0.0, "r²SCAN": 0.0, "TASK": 0.0, "LAK": 0.0}, {"member": "Ge", "note": "It takes the site C 2a, beside 4 Si (quasi-cubic). Another site or form lies close, and the other methods might prefer it. In HSE06, r²SCAN, TASK and LAK other states lie between the host's edges, so the cell's own gap is narrower.", "HSE06": 0.0, "r²SCAN": 0.0, "TASK": 0.0, "LAK": 0.0}, {"member": "As", "note": "It takes the site C 2b, beside 4 Si (hexagonal). Another site or form lies close, and the other methods might prefer it. In HSE06, r²SCAN, TASK and LAK its effect on the Fermi level is uncertain.", "HSE06": 1.0, "r²SCAN": 1.0, "TASK": 1.0, "LAK": 1.0}, {"member": "In", "note": "It takes the site C 2b, beside 4 Si (hexagonal). Another site or form lies close, and the other methods might prefer it. In HSE06, r²SCAN, TASK and LAK it has a moment.", "HSE06": 0.0, "r²SCAN": 0.0, "TASK": 0.0, "LAK": 0.0}, {"member": "Sn", "note": "It takes the site C 2b, beside 4 Si (hexagonal). Another site or form lies close, and the other methods might prefer it. In HSE06, r²SCAN, TASK and LAK a band edge isn't well defined.", "HSE06": 0.0, "r²SCAN": 0.0, "TASK": 0.0, "LAK": 0.0}, {"member": "Sb", "note": "It takes the site C 2b, beside 4 Si (hexagonal). Another site or form lies close, and the other methods might prefer it. In r²SCAN its effect on the Fermi level is uncertain. In LAK a band edge isn't well defined.", "HSE06": 1.0, "r²SCAN": 1.0, "TASK": 1.0, "LAK": 1.0}, {"member": "Te", "note": "It takes the site C 2b, beside 4 Si (hexagonal). It lowers its site's symmetry to the point group m. Another site or form lies close, and the other methods might prefer it. In HSE06, r²SCAN, TASK and LAK a band edge isn't well defined.", "HSE06": 0.0, "r²SCAN": 0.0, "TASK": 0.0, "LAK": 0.0}, {"member": "Bi", "note": "It takes the site C 2b, beside 4 Si (hexagonal). Another site or form lies close, and the other methods might prefer it. In TASK and LAK its carriers are neither clearly free nor clearly bound. In HSE06, r²SCAN, TASK and LAK a band edge isn't well defined.", "HSE06": 1.0, "r²SCAN": 1.0}], "agreement": {"margin": 0.15, "all methods": {"on_each_member's_sign": {"agree": 6, "disagree": 0, "too_close_to_tell": 6}, "on_each_pair's_order": {"agree": 40, "disagree": 0, "too_close_to_tell": 25}}, "TASK against r²SCAN": {"on_each_member's_sign": {"agree": 5, "disagree": 0, "too_close_to_tell": 6}, "on_each_pair's_order": {"agree": 34, "disagree": 0, "too_close_to_tell": 21}, "mean_difference": 0.0, "mean_absolute_difference_as_percent_of_the_mean_size": 0.0, "mean_absolute_difference_in_changes_between_members_as_percent_of_their_mean_size": 0.0}, "LAK against r²SCAN": {"on_each_member's_sign": {"agree": 5, "disagree": 0, "too_close_to_tell": 6}, "on_each_pair's_order": {"agree": 34, "disagree": 0, "too_close_to_tell": 21}, "mean_difference": 0.0, "mean_absolute_difference_as_percent_of_the_mean_size": 0.0, "mean_absolute_difference_in_changes_between_members_as_percent_of_their_mean_size": 0.0}, "HSE06 against r²SCAN": {"on_each_member's_sign": {"agree": 5, "disagree": 0, "too_close_to_tell": 6}, "on_each_pair's_order": {"agree": 30, "disagree": 0, "too_close_to_tell": 25}, "mean_difference": 0.0, "mean_absolute_difference_as_percent_of_the_mean_size": 0.0, "mean_absolute_difference_in_changes_between_members_as_percent_of_their_mean_size": 0.0}}}, {"quantity": "the gap between the cell's own filled and empty bands, at the undoped lattice, in eV", "methods_and_checks": ["Plane-wave PAW calculations in VASP 6.6.1 (our patched build) of ordered supercells with the undoped lattice, on r²SCAN's structures (with rVV10 in a layered host), with no spin–orbit coupling. Our own script unfolds their bands onto the host's. It's over the k-points that were run, and counts the dopant's own bands. It's negative where they overlap, and isn't given where the carriers are clearly free or a band is partly filled."], "members": [{"member": "B", "note": "It takes the site C 2a, beside 4 Si (quasi-cubic). Another site or form lies close, and the other methods might prefer it. In HSE06 it has a moment. In HSE06 its carriers are neither clearly free nor clearly bound. In HSE06 a band edge isn't well defined. In r²SCAN, TASK and LAK it mixes so much with the band that its mass is rough."}, {"member": "N", "note": "It takes the site C 2a, beside 4 Si (quasi-cubic). Another site or form lies close, and the other methods might prefer it."}, {"member": "Al", "note": "It takes the site C 2b, beside 4 Si (hexagonal). Another site or form lies close, and the other methods might prefer it. In HSE06, r²SCAN, TASK and LAK it has a moment. In HSE06, r²SCAN, TASK and LAK a band edge isn't well defined."}, {"member": "P", "note": "It takes the site C 2b, beside 4 Si (hexagonal). Another site or form lies close, and the other methods might prefer it."}, {"member": "Ga", "note": "It takes the site C 2b, beside 4 Si (hexagonal). Another site or form lies close, and the other methods might prefer it. In HSE06, r²SCAN, TASK and LAK it has a moment. In HSE06, r²SCAN, TASK and LAK a band edge isn't well defined."}, {"member": "Ge", "note": "It takes the site C 2a, beside 4 Si (quasi-cubic). Another site or form lies close, and the other methods might prefer it. In HSE06, r²SCAN, TASK and LAK other states lie between the host's edges, so the cell's own gap is narrower.", "HSE06": 2.704, "r²SCAN": 2.2, "TASK": 2.524, "LAK": 2.54}, {"member": "As", "note": "It takes the site C 2b, beside 4 Si (hexagonal). Another site or form lies close, and the other methods might prefer it. In HSE06, r²SCAN, TASK and LAK its effect on the Fermi level is uncertain."}, {"member": "In", "note": "It takes the site C 2b, beside 4 Si (hexagonal). Another site or form lies close, and the other methods might prefer it. In HSE06, r²SCAN, TASK and LAK it has a moment."}, {"member": "Sn", "note": "It takes the site C 2b, beside 4 Si (hexagonal). Another site or form lies close, and the other methods might prefer it. In HSE06, r²SCAN, TASK and LAK a band edge isn't well defined.", "HSE06": 2.08, "r²SCAN": 1.59, "TASK": 1.806, "LAK": 1.844}, {"member": "Sb", "note": "It takes the site C 2b, beside 4 Si (hexagonal). Another site or form lies close, and the other methods might prefer it. In r²SCAN its effect on the Fermi level is uncertain. In LAK a band edge isn't well defined."}, {"member": "Te", "note": "It takes the site C 2b, beside 4 Si (hexagonal). It lowers its site's symmetry to the point group m. Another site or form lies close, and the other methods might prefer it. In HSE06, r²SCAN, TASK and LAK a band edge isn't well defined.", "HSE06": 0.601, "r²SCAN": 0.34, "TASK": 0.544, "LAK": 0.555}, {"member": "Bi", "note": "It takes the site C 2b, beside 4 Si (hexagonal). Another site or form lies close, and the other methods might prefer it. In TASK and LAK its carriers are neither clearly free nor clearly bound. In HSE06, r²SCAN, TASK and LAK a band edge isn't well defined."}], "agreement": {"margin": 0.01, "all methods": {"on_each_member's_sign": {"agree": 3, "disagree": 0}, "on_each_pair's_order": {"agree": 3, "disagree": 0}}, "r²SCAN against HSE06": {"on_each_member's_sign": {"agree": 3, "disagree": 0}, "on_each_pair's_order": {"agree": 3, "disagree": 0}, "mean_difference": -0.418, "mean_absolute_difference_as_percent_of_the_mean_size": 23.3, "mean_absolute_difference_in_changes_between_members_as_percent_of_their_mean_size": 11.6}, "TASK against HSE06": {"on_each_member's_sign": {"agree": 3, "disagree": 0}, "on_each_pair's_order": {"agree": 3, "disagree": 0}, "mean_difference": -0.17, "mean_absolute_difference_as_percent_of_the_mean_size": 9.5, "mean_absolute_difference_in_changes_between_members_as_percent_of_their_mean_size": 10.3}, "LAK against HSE06": {"on_each_member's_sign": {"agree": 3, "disagree": 0}, "on_each_pair's_order": {"agree": 3, "disagree": 0}, "mean_difference": -0.149, "mean_absolute_difference_as_percent_of_the_mean_size": 8.3, "mean_absolute_difference_in_changes_between_members_as_percent_of_their_mean_size": 9.0}}}, {"quantity": "the change in the gap between the host's band edges, at the undoped lattice, in eV", "methods_and_checks": ["Plane-wave PAW calculations in VASP 6.6.1 (our patched build) of ordered supercells with the undoped lattice, on r²SCAN's structures (with rVV10 in a layered host), with no spin–orbit coupling. Our own script unfolds their bands onto the host's. None of these functionals has the carriers' dynamical screening, which narrows a real doped crystal's gap, and only the hybrid has part of their exchange. The gap's narrowing by carriers missed our check: for Si in β-Ga₂O₃ and Zn in GaAs, HSE06 gave only about 12% of that inferred from measurements, and the meta-GGAs about 5%. For 11 isovalent dopants in tetrahedral hosts and In₂O₃, HSE06's change of gap, with the lattice free, always had the measured sign, and a median error of 0.02 eV, or 18% (15 to 34% in the meta-GGAs). It missed our check on the differences between one host's dopants. The array's shape matters. For 147 dopants in two shapes of cell, scaled to one concentration, r²SCAN's change of gap differed by a median of 0.012 eV (28% of it), and for one in ten by over 0.04 eV, or more than its own size. The edges are the host's own, at Γ and at M, and each is the mean of any states that the dopant splits, at one k-point of the cell. Its own states, a split-off one or another valley may lie further into the gap."], "members": [{"member": "B", "note": "It takes the site C 2a, beside 4 Si (quasi-cubic). Another site or form lies close, and the other methods might prefer it. In HSE06 it has a moment. In HSE06 its carriers are neither clearly free nor clearly bound. In HSE06 a band edge isn't well defined. In r²SCAN, TASK and LAK it mixes so much with the band that its mass is rough.", "r²SCAN": -0.134, "TASK": -0.152, "LAK": -0.149}, {"member": "N", "note": "It takes the site C 2a, beside 4 Si (quasi-cubic). Another site or form lies close, and the other methods might prefer it.", "HSE06": -0.066, "r²SCAN": -0.042, "TASK": -0.053, "LAK": -0.055}, {"member": "Al", "note": "It takes the site C 2b, beside 4 Si (hexagonal). Another site or form lies close, and the other methods might prefer it. In HSE06, r²SCAN, TASK and LAK it has a moment. In HSE06, r²SCAN, TASK and LAK a band edge isn't well defined."}, {"member": "P", "note": "It takes the site C 2b, beside 4 Si (hexagonal). Another site or form lies close, and the other methods might prefer it.", "HSE06": -0.111, "r²SCAN": -0.087, "TASK": -0.114, "LAK": -0.115}, {"member": "Ga", "note": "It takes the site C 2b, beside 4 Si (hexagonal). Another site or form lies close, and the other methods might prefer it. In HSE06, r²SCAN, TASK and LAK it has a moment. In HSE06, r²SCAN, TASK and LAK a band edge isn't well defined."}, {"member": "Ge", "note": "It takes the site C 2a, beside 4 Si (quasi-cubic). Another site or form lies close, and the other methods might prefer it. In HSE06, r²SCAN, TASK and LAK other states lie between the host's edges, so the cell's own gap is narrower.", "HSE06": -0.341, "r²SCAN": -0.315, "TASK": -0.347, "LAK": -0.354}, {"member": "As", "note": "It takes the site C 2b, beside 4 Si (hexagonal). Another site or form lies close, and the other methods might prefer it. In HSE06, r²SCAN, TASK and LAK its effect on the Fermi level is uncertain.", "HSE06": -0.139, "r²SCAN": -0.112, "TASK": -0.14, "LAK": -0.148}, {"member": "In", "note": "It takes the site C 2b, beside 4 Si (hexagonal). Another site or form lies close, and the other methods might prefer it. In HSE06, r²SCAN, TASK and LAK it has a moment.", "HSE06": 0.192, "r²SCAN": 0.194, "TASK": 0.189, "LAK": 0.163}, {"member": "Sn", "note": "It takes the site C 2b, beside 4 Si (hexagonal). Another site or form lies close, and the other methods might prefer it. In HSE06, r²SCAN, TASK and LAK a band edge isn't well defined."}, {"member": "Sb", "note": "It takes the site C 2b, beside 4 Si (hexagonal). Another site or form lies close, and the other methods might prefer it. In r²SCAN its effect on the Fermi level is uncertain. In LAK a band edge isn't well defined.", "HSE06": -0.382, "r²SCAN": -0.357, "TASK": -0.421}, {"member": "Te", "note": "It takes the site C 2b, beside 4 Si (hexagonal). It lowers its site's symmetry to the point group m. Another site or form lies close, and the other methods might prefer it. In HSE06, r²SCAN, TASK and LAK a band edge isn't well defined."}, {"member": "Bi", "note": "It takes the site C 2b, beside 4 Si (hexagonal). Another site or form lies close, and the other methods might prefer it. In TASK and LAK its carriers are neither clearly free nor clearly bound. In HSE06, r²SCAN, TASK and LAK a band edge isn't well defined."}], "agreement": {"margin": 0.01, "all methods": {"on_each_member's_sign": {"agree": 7, "disagree": 0}, "on_each_pair's_order": {"agree": 20, "disagree": 0, "too_close_to_tell": 1}}, "TASK against r²SCAN": {"on_each_member's_sign": {"agree": 7, "disagree": 0}, "on_each_pair's_order": {"agree": 21, "disagree": 0}, "mean_difference": -0.0264, "mean_absolute_difference_as_percent_of_the_mean_size": 14.9, "mean_absolute_difference_in_changes_between_members_as_percent_of_their_mean_size": 10.2}, "LAK against r²SCAN": {"on_each_member's_sign": {"agree": 6, "disagree": 0}, "on_each_pair's_order": {"agree": 14, "disagree": 0, "too_close_to_tell": 1}, "mean_difference": -0.027, "mean_absolute_difference_as_percent_of_the_mean_size": 18.3, "mean_absolute_difference_in_changes_between_members_as_percent_of_their_mean_size": 6.9}, "HSE06 against r²SCAN": {"on_each_member's_sign": {"agree": 6, "disagree": 0}, "on_each_pair's_order": {"agree": 15, "disagree": 0}, "mean_difference": -0.0213, "mean_absolute_difference_as_percent_of_the_mean_size": 11.6, "mean_absolute_difference_in_changes_between_members_as_percent_of_their_mean_size": 3.7}}}, {"quantity": "the change in the gap once the lattice is free, in eV", "methods_and_checks": ["Plane-wave PAW calculations in VASP 6.6.1 (our patched build) of ordered supercells with the undoped lattice, on r²SCAN's structures (with rVV10 in a layered host), with no spin–orbit coupling. Our own script unfolds their bands onto the host's. None of these functionals has the carriers' dynamical screening, which narrows a real doped crystal's gap, and only the hybrid has part of their exchange. The gap's narrowing by carriers missed our check: for Si in β-Ga₂O₃ and Zn in GaAs, HSE06 gave only about 12% of that inferred from measurements, and the meta-GGAs about 5%. For 11 isovalent dopants in tetrahedral hosts and In₂O₃, HSE06's change of gap, with the lattice free, always had the measured sign, and a median error of 0.02 eV, or 18% (15 to 34% in the meta-GGAs). It missed our check on the differences between one host's dopants. The array's shape matters. For 147 dopants in two shapes of cell, scaled to one concentration, r²SCAN's change of gap differed by a median of 0.012 eV (28% of it), and for one in ten by over 0.04 eV, or more than its own size. The edges are the host's own, at Γ and at M, and each is the mean of any states that the dopant splits, at one k-point of the cell. Its own states, a split-off one or another valley may lie further into the gap. To that is added the undoped host's change of gap, in r²SCAN, under the strain that would free the doped cell."], "members": [{"member": "B", "note": "It takes the site C 2a, beside 4 Si (quasi-cubic). Another site or form lies close, and the other methods might prefer it. In HSE06 it has a moment. In HSE06 its carriers are neither clearly free nor clearly bound. In HSE06 a band edge isn't well defined. In r²SCAN, TASK and LAK it mixes so much with the band that its mass is rough.", "r²SCAN": -0.14, "TASK": -0.158, "LAK": -0.155}, {"member": "N", "note": "It takes the site C 2a, beside 4 Si (quasi-cubic). Another site or form lies close, and the other methods might prefer it.", "HSE06": -0.068, "r²SCAN": -0.044, "TASK": -0.055, "LAK": -0.057}, {"member": "Al", "note": "It takes the site C 2b, beside 4 Si (hexagonal). Another site or form lies close, and the other methods might prefer it. In HSE06, r²SCAN, TASK and LAK it has a moment. In HSE06, r²SCAN, TASK and LAK a band edge isn't well defined."}, {"member": "P", "note": "It takes the site C 2b, beside 4 Si (hexagonal). Another site or form lies close, and the other methods might prefer it.", "HSE06": -0.119, "r²SCAN": -0.095, "TASK": -0.122, "LAK": -0.123}, {"member": "Ga", "note": "It takes the site C 2b, beside 4 Si (hexagonal). Another site or form lies close, and the other methods might prefer it. In HSE06, r²SCAN, TASK and LAK it has a moment. In HSE06, r²SCAN, TASK and LAK a band edge isn't well defined."}, {"member": "Ge", "note": "It takes the site C 2a, beside 4 Si (quasi-cubic). Another site or form lies close, and the other methods might prefer it. In HSE06, r²SCAN, TASK and LAK other states lie between the host's edges, so the cell's own gap is narrower.", "HSE06": -0.35, "r²SCAN": -0.324, "TASK": -0.356, "LAK": -0.364}, {"member": "As", "note": "It takes the site C 2b, beside 4 Si (hexagonal). Another site or form lies close, and the other methods might prefer it. In HSE06, r²SCAN, TASK and LAK its effect on the Fermi level is uncertain.", "HSE06": -0.148, "r²SCAN": -0.121, "TASK": -0.149, "LAK": -0.157}, {"member": "In", "note": "It takes the site C 2b, beside 4 Si (hexagonal). Another site or form lies close, and the other methods might prefer it. In HSE06, r²SCAN, TASK and LAK it has a moment.", "HSE06": 0.169, "r²SCAN": 0.17, "TASK": 0.165, "LAK": 0.139}, {"member": "Sn", "note": "It takes the site C 2b, beside 4 Si (hexagonal). Another site or form lies close, and the other methods might prefer it. In HSE06, r²SCAN, TASK and LAK a band edge isn't well defined."}, {"member": "Sb", "note": "It takes the site C 2b, beside 4 Si (hexagonal). Another site or form lies close, and the other methods might prefer it. In r²SCAN its effect on the Fermi level is uncertain. In LAK a band edge isn't well defined.", "HSE06": -0.394, "r²SCAN": -0.37, "TASK": -0.433}, {"member": "Te", "note": "It takes the site C 2b, beside 4 Si (hexagonal). It lowers its site's symmetry to the point group m. Another site or form lies close, and the other methods might prefer it. In HSE06, r²SCAN, TASK and LAK a band edge isn't well defined."}, {"member": "Bi", "note": "It takes the site C 2b, beside 4 Si (hexagonal). Another site or form lies close, and the other methods might prefer it. In TASK and LAK its carriers are neither clearly free nor clearly bound. In HSE06, r²SCAN, TASK and LAK a band edge isn't well defined."}], "agreement": {"margin": 0.01, "all methods": {"on_each_member's_sign": {"agree": 7, "disagree": 0}, "on_each_pair's_order": {"agree": 20, "disagree": 0, "too_close_to_tell": 1}}, "TASK against r²SCAN": {"on_each_member's_sign": {"agree": 7, "disagree": 0}, "on_each_pair's_order": {"agree": 20, "disagree": 0, "too_close_to_tell": 1}, "mean_difference": -0.0263, "mean_absolute_difference_as_percent_of_the_mean_size": 14.6, "mean_absolute_difference_in_changes_between_members_as_percent_of_their_mean_size": 10.2}, "LAK against r²SCAN": {"on_each_member's_sign": {"agree": 6, "disagree": 0}, "on_each_pair's_order": {"agree": 14, "disagree": 0, "too_close_to_tell": 1}, "mean_difference": -0.0272, "mean_absolute_difference_as_percent_of_the_mean_size": 18.2, "mean_absolute_difference_in_changes_between_members_as_percent_of_their_mean_size": 7.2}, "HSE06 against r²SCAN": {"on_each_member's_sign": {"agree": 6, "disagree": 0}, "on_each_pair's_order": {"agree": 15, "disagree": 0}, "mean_difference": -0.021, "mean_absolute_difference_as_percent_of_the_mean_size": 11.2, "mean_absolute_difference_in_changes_between_members_as_percent_of_their_mean_size": 3.8}}}, {"quantity": "the lattice's mean linear strain over the dopants' density, in Å³", "methods_and_checks": ["r²SCAN in VASP 6.6.1 (our patched build): the stress of an ordered supercell, relaxed at the undoped lattice, over the host's stiffness. Against measured lattices, for 17 dopants in Si, Ge, diamond, GaAs, GaSb and two oxides, the median error in the strain over the dopants' density was 0.25 Å³, or 9%, with every sign right, which passed our check. In those oxides, Nb's in SrTiO₃ was 1% too large, and Sn's in In₂O₃ 37% too small. It has no layered host."], "members": [{"member": "B", "note": "It takes the site C 2a, beside 4 Si (quasi-cubic). Another site or form lies close, and the other methods might prefer it. In HSE06 it has a moment. In HSE06 its carriers are neither clearly free nor clearly bound. In HSE06 a band edge isn't well defined. In r²SCAN, TASK and LAK it mixes so much with the band that its mass is rough.", "r²SCAN": 1.63}, {"member": "N", "note": "It takes the site C 2a, beside 4 Si (quasi-cubic). Another site or form lies close, and the other methods might prefer it.", "r²SCAN": -0.68}, {"member": "Al", "note": "It takes the site C 2b, beside 4 Si (hexagonal). Another site or form lies close, and the other methods might prefer it. In HSE06, r²SCAN, TASK and LAK it has a moment. In HSE06, r²SCAN, TASK and LAK a band edge isn't well defined.", "r²SCAN": 6.26}, {"member": "P", "note": "It takes the site C 2b, beside 4 Si (hexagonal). Another site or form lies close, and the other methods might prefer it.", "r²SCAN": 4.13}, {"member": "Ga", "note": "It takes the site C 2b, beside 4 Si (hexagonal). Another site or form lies close, and the other methods might prefer it. In HSE06, r²SCAN, TASK and LAK it has a moment. In HSE06, r²SCAN, TASK and LAK a band edge isn't well defined.", "r²SCAN": 5.64}, {"member": "Ge", "note": "It takes the site C 2a, beside 4 Si (quasi-cubic). Another site or form lies close, and the other methods might prefer it. In HSE06, r²SCAN, TASK and LAK other states lie between the host's edges, so the cell's own gap is narrower.", "r²SCAN": 5.57}, {"member": "As", "note": "It takes the site C 2b, beside 4 Si (hexagonal). Another site or form lies close, and the other methods might prefer it. In HSE06, r²SCAN, TASK and LAK its effect on the Fermi level is uncertain.", "r²SCAN": 5.17}, {"member": "In", "note": "It takes the site C 2b, beside 4 Si (hexagonal). Another site or form lies close, and the other methods might prefer it. In HSE06, r²SCAN, TASK and LAK it has a moment.", "r²SCAN": 7.59}, {"member": "Sn", "note": "It takes the site C 2b, beside 4 Si (hexagonal). Another site or form lies close, and the other methods might prefer it. In HSE06, r²SCAN, TASK and LAK a band edge isn't well defined.", "r²SCAN": 7.97}, {"member": "Sb", "note": "It takes the site C 2b, beside 4 Si (hexagonal). Another site or form lies close, and the other methods might prefer it. In r²SCAN its effect on the Fermi level is uncertain. In LAK a band edge isn't well defined.", "r²SCAN": 7.65}, {"member": "Te", "note": "It takes the site C 2b, beside 4 Si (hexagonal). It lowers its site's symmetry to the point group m. Another site or form lies close, and the other methods might prefer it. In HSE06, r²SCAN, TASK and LAK a band edge isn't well defined.", "r²SCAN": 7.27}, {"member": "Bi", "note": "It takes the site C 2b, beside 4 Si (hexagonal). Another site or form lies close, and the other methods might prefer it. In TASK and LAK its carriers are neither clearly free nor clearly bound. In HSE06, r²SCAN, TASK and LAK a band edge isn't well defined.", "r²SCAN": 8.32}]}, {"quantity": "the Fermi level's depth into the conduction band, in eV", "methods_and_checks": ["Plane-wave PAW calculations in VASP 6.6.1 (our patched build) of ordered supercells with the undoped lattice, on r²SCAN's structures (with rVV10 in a layered host), with no spin–orbit coupling. Our own script unfolds their bands onto the host's. The rise of the absorption edge, or of the Fermi level over the valence edge, missed our check: for 10 donors in oxides and GaN, HSE06's was always above the measured one, by a median of 0.24 eV, or 82%, and the meta-GGAs' by 0.23 to 0.29 eV. It had the right order in 39 of the 41 pairs of one lab's samples that differ by over 0.05 eV. Between two shapes of cell, for 120 donors and acceptors in r²SCAN, the dopant's effect on the Fermi level differed by a median of 0.006 eV (2% of its depth), and for one in ten by over 0.04 eV (9%). Its effect on the mass differed by under 4% of the mass for nine in ten."], "members": [{"member": "N", "note": "It takes the site C 2a, beside 4 Si (quasi-cubic). Another site or form lies close, and the other methods might prefer it.", "HSE06": 0.351, "r²SCAN": 0.348, "TASK": 0.396, "LAK": 0.343}, {"member": "P", "note": "It takes the site C 2b, beside 4 Si (hexagonal). Another site or form lies close, and the other methods might prefer it.", "HSE06": 0.311, "r²SCAN": 0.312, "TASK": 0.358, "LAK": 0.301}, {"member": "As", "note": "It takes the site C 2b, beside 4 Si (hexagonal). Another site or form lies close, and the other methods might prefer it. In HSE06, r²SCAN, TASK and LAK its effect on the Fermi level is uncertain.", "HSE06": 0.307, "r²SCAN": 0.309, "TASK": 0.353, "LAK": 0.297}, {"member": "Sb", "note": "It takes the site C 2b, beside 4 Si (hexagonal). Another site or form lies close, and the other methods might prefer it. In r²SCAN its effect on the Fermi level is uncertain. In LAK a band edge isn't well defined.", "r²SCAN": 0.295}], "agreement": {"margin": 0.03, "all methods": {"on_each_member's_sign": {"agree": 3, "disagree": 0}, "on_each_pair's_order": {"agree": 2, "disagree": 0, "too_close_to_tell": 1}}, "HSE06 against r²SCAN": {"on_each_member's_sign": {"agree": 3, "disagree": 0}, "on_each_pair's_order": {"agree": 2, "disagree": 0, "too_close_to_tell": 1}, "mean_difference": 0.0, "mean_absolute_difference_as_percent_of_the_mean_size": 0.6, "mean_absolute_difference_in_changes_between_members_as_percent_of_their_mean_size": null}, "TASK against r²SCAN": {"on_each_member's_sign": {"agree": 3, "disagree": 0}, "on_each_pair's_order": {"agree": 2, "disagree": 0, "too_close_to_tell": 1}, "mean_difference": 0.046, "mean_absolute_difference_as_percent_of_the_mean_size": 14.2, "mean_absolute_difference_in_changes_between_members_as_percent_of_their_mean_size": null}, "LAK against r²SCAN": {"on_each_member's_sign": {"agree": 3, "disagree": 0}, "on_each_pair's_order": {"agree": 2, "disagree": 0, "too_close_to_tell": 1}, "mean_difference": -0.00933, "mean_absolute_difference_as_percent_of_the_mean_size": 2.9, "mean_absolute_difference_in_changes_between_members_as_percent_of_their_mean_size": null}}}, {"quantity": "the electrons' optical mass, in free electron masses", "methods_and_checks": ["Plane-wave PAW calculations in VASP 6.6.1 (our patched build) of ordered supercells with the undoped lattice, on r²SCAN's structures (with rVV10 in a layered host), with no spin–orbit coupling. Our own script unfolds their bands onto the host's. The masses missed our check against measured plasma energies: for 10 pairs of host and dopant, HSE06's median error was 32%, and the meta-GGAs' 19 to 34%. In HSE06, Mo in In₂O₃ got no mass, and counts as a miss. P in Ge was within 1%, Sn in In₂O₃ about 10% too light, C in GaAs 45% too heavy, and Nb in SrTiO₃ 65% too light. Two labs' masses for Al in ZnO themselves differ by a factor of 1.8. Between two shapes of cell, for 120 donors and acceptors in r²SCAN, the dopant's effect on the Fermi level differed by a median of 0.006 eV (2% of its depth), and for one in ten by over 0.04 eV (9%). Its effect on the mass differed by under 4% of the mass for nine in ten."], "members": [{"member": "N", "note": "It takes the site C 2a, beside 4 Si (quasi-cubic). Another site or form lies close, and the other methods might prefer it.", "HSE06": 0.409, "r²SCAN": 0.423, "TASK": 0.397, "LAK": 0.435}, {"member": "P", "note": "It takes the site C 2b, beside 4 Si (hexagonal). Another site or form lies close, and the other methods might prefer it.", "HSE06": 0.428, "r²SCAN": 0.441, "TASK": 0.424, "LAK": 0.457}, {"member": "As", "note": "It takes the site C 2b, beside 4 Si (hexagonal). Another site or form lies close, and the other methods might prefer it. In HSE06, r²SCAN, TASK and LAK its effect on the Fermi level is uncertain.", "HSE06": 0.429, "r²SCAN": 0.44, "TASK": 0.423, "LAK": 0.456}, {"member": "Sb", "note": "It takes the site C 2b, beside 4 Si (hexagonal). Another site or form lies close, and the other methods might prefer it. In r²SCAN its effect on the Fermi level is uncertain. In LAK a band edge isn't well defined.", "r²SCAN": 0.434}], "agreement": {"margin": 0.03, "all methods": {"on_each_member's_sign": {"agree": 3, "disagree": 0}, "on_each_pair's_order": {"agree": 0, "disagree": 0, "too_close_to_tell": 3}}, "HSE06 against r²SCAN": {"on_each_member's_sign": {"agree": 3, "disagree": 0}, "on_each_pair's_order": {"agree": 0, "disagree": 0, "too_close_to_tell": 3}, "mean_difference": -0.0127, "mean_absolute_difference_as_percent_of_the_mean_size": 2.9, "mean_absolute_difference_in_changes_between_members_as_percent_of_their_mean_size": null}, "TASK against r²SCAN": {"on_each_member's_sign": {"agree": 3, "disagree": 0}, "on_each_pair's_order": {"agree": 0, "disagree": 0, "too_close_to_tell": 3}, "mean_difference": -0.02, "mean_absolute_difference_as_percent_of_the_mean_size": 4.6, "mean_absolute_difference_in_changes_between_members_as_percent_of_their_mean_size": null}, "LAK against r²SCAN": {"on_each_member's_sign": {"agree": 3, "disagree": 0}, "on_each_pair's_order": {"agree": 0, "disagree": 0, "too_close_to_tell": 3}, "mean_difference": 0.0147, "mean_absolute_difference_as_percent_of_the_mean_size": 3.4, "mean_absolute_difference_in_changes_between_members_as_percent_of_their_mean_size": null}}}, {"quantity": "the electrons' optical mass over that of the undoped host's rigid bands with as many, less one, in %", "methods_and_checks": ["Plane-wave PAW calculations in VASP 6.6.1 (our patched build) of ordered supercells with the undoped lattice, on r²SCAN's structures (with rVV10 in a layered host), with no spin–orbit coupling. Our own script unfolds their bands onto the host's. Between two shapes of cell, for 120 donors and acceptors in r²SCAN, the dopant's effect on the Fermi level differed by a median of 0.006 eV (2% of its depth), and for one in ten by over 0.04 eV (9%). Its effect on the mass differed by under 4% of the mass for nine in ten."], "members": [{"member": "N", "note": "It takes the site C 2a, beside 4 Si (quasi-cubic). Another site or form lies close, and the other methods might prefer it.", "HSE06": -3.0, "r²SCAN": -1.0, "TASK": -5.0, "LAK": -2.0}, {"member": "P", "note": "It takes the site C 2b, beside 4 Si (hexagonal). Another site or form lies close, and the other methods might prefer it.", "HSE06": 2.0, "r²SCAN": 3.0, "TASK": 2.0, "LAK": 3.0}, {"member": "As", "note": "It takes the site C 2b, beside 4 Si (hexagonal). Another site or form lies close, and the other methods might prefer it. In HSE06, r²SCAN, TASK and LAK its effect on the Fermi level is uncertain.", "HSE06": 2.0, "r²SCAN": 3.0, "TASK": 2.0, "LAK": 3.0}, {"member": "Sb", "note": "It takes the site C 2b, beside 4 Si (hexagonal). Another site or form lies close, and the other methods might prefer it. In r²SCAN its effect on the Fermi level is uncertain. In LAK a band edge isn't well defined.", "r²SCAN": 1.0}], "agreement": {"margin": 8.0, "all methods": {"on_each_member's_sign": {"agree": 0, "disagree": 0, "too_close_to_tell": 3}, "on_each_pair's_order": {"agree": 0, "disagree": 0, "too_close_to_tell": 3}}, "HSE06 against r²SCAN": {"on_each_member's_sign": {"agree": 0, "disagree": 0, "too_close_to_tell": 3}, "on_each_pair's_order": {"agree": 0, "disagree": 0, "too_close_to_tell": 3}, "mean_difference": -1.33, "mean_absolute_difference_as_percent_of_the_mean_size": null, "mean_absolute_difference_in_changes_between_members_as_percent_of_their_mean_size": null}, "TASK against r²SCAN": {"on_each_member's_sign": {"agree": 0, "disagree": 0, "too_close_to_tell": 3}, "on_each_pair's_order": {"agree": 0, "disagree": 0, "too_close_to_tell": 3}, "mean_difference": -2.0, "mean_absolute_difference_as_percent_of_the_mean_size": null, "mean_absolute_difference_in_changes_between_members_as_percent_of_their_mean_size": null}, "LAK against r²SCAN": {"on_each_member's_sign": {"agree": 0, "disagree": 0, "too_close_to_tell": 3}, "on_each_pair's_order": {"agree": 0, "disagree": 0, "too_close_to_tell": 3}, "mean_difference": -0.333, "mean_absolute_difference_as_percent_of_the_mean_size": null, "mean_absolute_difference_in_changes_between_members_as_percent_of_their_mean_size": null}}}, {"quantity": "the scattering potential for electrons, in eV Å³", "methods_and_checks": ["Plane-wave PAW calculations in VASP 6.6.1 (our patched build) of ordered supercells with the undoped lattice, on r²SCAN's structures (with rVV10 in a layered host), with no spin–orbit coupling. Our own script unfolds their bands onto the host's. The array folds host states near the conduction edge onto each other, and the dopant's self-consistent potential mixes them. The scattering potential is the root-mean-square matrix element between those that first become nearly level, about 0.00 eV from the edge and 1.18 Å⁻¹ apart, times the cell's volume. Where a second band is nearly level at the same wavevector, the mean includes the element with it too, which may be zero by symmetry. In the Born approximation the rate of scattering between them goes as its square. It isn't a mobility, and says nothing of scattering between other states. It's left out where the dopant mixes them strongly with further levels. It hasn't been checked against measurements."], "members": [{"member": "N", "note": "It takes the site C 2a, beside 4 Si (quasi-cubic). Another site or form lies close, and the other methods might prefer it.", "HSE06": 68.0, "r²SCAN": 59.0, "TASK": 63.0, "LAK": 64.0}, {"member": "P", "note": "It takes the site C 2b, beside 4 Si (hexagonal). Another site or form lies close, and the other methods might prefer it.", "HSE06": 55.0, "r²SCAN": 45.0, "TASK": 54.0, "LAK": 57.0}, {"member": "Ge", "note": "It takes the site C 2a, beside 4 Si (quasi-cubic). Another site or form lies close, and the other methods might prefer it. In HSE06, r²SCAN, TASK and LAK other states lie between the host's edges, so the cell's own gap is narrower.", "HSE06": 39.0, "r²SCAN": 40.0, "TASK": 44.0, "LAK": 42.0}, {"member": "As", "note": "It takes the site C 2b, beside 4 Si (hexagonal). Another site or form lies close, and the other methods might prefer it. In HSE06, r²SCAN, TASK and LAK its effect on the Fermi level is uncertain.", "HSE06": 73.0, "r²SCAN": 62.0, "TASK": 76.0, "LAK": 77.0}, {"member": "Sn", "note": "It takes the site C 2b, beside 4 Si (hexagonal). Another site or form lies close, and the other methods might prefer it. In HSE06, r²SCAN, TASK and LAK a band edge isn't well defined.", "HSE06": 55.0, "r²SCAN": 56.0, "TASK": 68.0, "LAK": 70.0}, {"member": "Sb", "note": "It takes the site C 2b, beside 4 Si (hexagonal). Another site or form lies close, and the other methods might prefer it. In r²SCAN its effect on the Fermi level is uncertain. In LAK a band edge isn't well defined.", "HSE06": 100.0, "r²SCAN": 90.0, "TASK": 110.0}, {"member": "Bi", "note": "It takes the site C 2b, beside 4 Si (hexagonal). Another site or form lies close, and the other methods might prefer it. In TASK and LAK its carriers are neither clearly free nor clearly bound. In HSE06, r²SCAN, TASK and LAK a band edge isn't well defined.", "r²SCAN": 100.0}], "agreement": {"margin": 10.0, "all methods": {"on_each_member's_sign": {"agree": 6, "disagree": 0}, "on_each_pair's_order": {"agree": 9, "disagree": 0, "too_close_to_tell": 6}}, "HSE06 against r²SCAN": {"on_each_member's_sign": {"agree": 6, "disagree": 0}, "on_each_pair's_order": {"agree": 10, "disagree": 0, "too_close_to_tell": 5}, "mean_difference": 6.33, "mean_absolute_difference_as_percent_of_the_mean_size": 11.9, "mean_absolute_difference_in_changes_between_members_as_percent_of_their_mean_size": 30.9}, "TASK against r²SCAN": {"on_each_member's_sign": {"agree": 6, "disagree": 0}, "on_each_pair's_order": {"agree": 10, "disagree": 0, "too_close_to_tell": 5}, "mean_difference": 10.5, "mean_absolute_difference_as_percent_of_the_mean_size": 17.9, "mean_absolute_difference_in_changes_between_members_as_percent_of_their_mean_size": 37.2}, "LAK against r²SCAN": {"on_each_member's_sign": {"agree": 5, "disagree": 0}, "on_each_pair's_order": {"agree": 5, "disagree": 0, "too_close_to_tell": 5}, "mean_difference": 9.6, "mean_absolute_difference_as_percent_of_the_mean_size": 18.3, "mean_absolute_difference_in_changes_between_members_as_percent_of_their_mean_size": 60.3}}}]}